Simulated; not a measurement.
{"material": "amorphous SiO₂/largely crystalline HfO₂ with an oxide layer of 75% Al and 25% Ti", "family": "dipole layers between amorphous silica and largely crystalline hafnia", "design": {"dopant": "Al", "codopant": "Ti", "share": 25}, "added_cations_1e14_per_cm2": {"Al": 5.44, "Ti": 1.81}, "method": "Learned potentials made this structure. NEP89 quenched the two films, and PET-MAD relaxed them, and then, with every mass set to 25 u, melted the middle of the stack at 5000 K, held it at 3200 K for 4.5 ps, cooled it to 1400 K in 9 ps and then to 100 K, and relaxed it. r²SCAN at 500 eV (PAW, Γ point, dipole correction) then relaxed it for up to 12 steps, towards 0.12 eV/Å. Atoms tagged 0 stayed where the potentials put them, and those tagged 2 moved as one body. The undoped stacks' and crystalline oxides' values were calculated beforehand in the DFT code, with the same PAW files. A threshold shift is the vacuum step of a blank, which is the same stack with a layer of HfO₂, less this stack's.", "check_against_measurements": "This method missed its check: for six elements, differences between mean shifts were 0.32 V off, where 0.25 was allowed and predicting no change gives 0.44. That supports a large change's direction, and not its size. The other quantities are unchecked. Measured with Al alone, in other stacks: +40 mV for each 10¹⁴/cm² (Suarez-Segovia et al., IEEE Electron Device Letters), and +0.12 V for 0.56 nm of its oxide (Zheng et al., IEEE Transactions on Electron Devices, 2022). Measured with Ti alone, in other stacks: about +0.25 V for 1 nm of its oxide (Maeng et al., Applied Physics Letters 96, 082905, 2010).", "limits": "There is no silicon channel, gate metal or fixed charge, and the layer was put at the interface by hand. The potentials have no explicit long-range electrostatics. PET-MAD's energies favour large dipoles more than r²SCAN's do, so it probably exaggerates differences between layers. The slab's free faces can set its gap. The melt's height is fixed by an assumed volume for each oxide, which the added thickness mostly repeats.", "note": "This is one small glass. Its step scatters from glass to glass by 0.6 to 1.2 V, depending on the layer, so only the mean of many is a prediction. A state's shares are as the DFT code divides it among the atoms, and another division would give other shares.", "zero_of_the_shifts": "The blank only adds HfO₂ to HfO₂, which should shift nothing, yet its vacuum step lies 0.26 ± 0.05 V from that of the stack with no layer, for an unknown cause. So the zero of these shifts is unsure by about that much, and those from the blank were mostly more negative than the measured ones.", "threshold_shift_of_all_cells_V": {"mean": 0.167, "standard_error": 0.069, "cells": 128, "mean_from_the_stack_with_no_layer": 0.431}, "r2SCAN": {"vacuum_step_hafnia_less_silica_eV": -1.289, "slab_gap_eV": 2.612, "highest_filled_state_shares": {"O": 0.95, "Si": 0.0, "Hf": 0.05, "Al": 0.0, "Ti": 0.0}, "lowest_empty_state_shares": {"O": 0.19, "Si": 0.0, "Hf": 0.01, "Al": 0.01, "Ti": 0.78}, "threshold_shift_V": -0.336, "largest_force_left_eV_per_angstrom": 0.104, "dopants": {"Al": {"effective_coordination_number": 4.11, "oxygen_bond_angstrom": 1.792, "share_of_its_oxygens_on_Si": 0.29, "share_of_its_oxygens_on_Hf": 0.57}, "Ti": {"effective_coordination_number": 4.12, "oxygen_bond_angstrom": 1.851, "share_of_its_oxygens_on_Si": 0.25, "share_of_its_oxygens_on_Hf": 0.5}}, "Si_O_Si_bridges": 42, "oxygens_on_one_Si": 12, "O_O_bonds": 0}, "structure_from_the_learned_potentials": {"cell_angstrom": [10.5, 10.5, 29.0], "elements": "O Si O O O O O O O O O O O Si Si Si O O Si Si O O O O Si Si O Si Si O Si O Si O O O O Si O Si Si O O O Si O O O O O Si O O O O O O O Si O Si O Si O O Si Si Si Si O O O O Hf O O O Hf O O O Hf O O Hf O O Hf Hf O O Hf O O O O Hf O O O O Hf Hf O Hf O Hf Hf O Hf O O O Hf O O Hf O O Hf O O O Hf Hf O Hf O O O O Hf Hf O O Hf O O O O O Hf O O O O Al Al O O O O O O Al O Ti Ti Al O O Al O Al O", "tags": "100110001110111100110010000011100110110001111101011010011110000111001100121121222111221122211111122121222221211212221121221121112212211221112221111111111111111111111", "positions_angstrom": [[8.924, 8.005, 15.155], [8.002, 7.991, 6.267], [7.133, 3.147, 7.638], [8.072, 6.415, 9.588], [1.482, 6.526, 11.113], [8.863, 3.274, 5.73], [6.727, 7.056, 5.88], [1.797, 2.548, 8.717], [1.455, 5.316, 16.141], [5.518, 4.996, 13.133], [1.83, 4.837, 13.216], [3.029, 1.208, 6.803], [8.776, 7.724, 12.543], [8.728, 9.147, 11.776], [9.486, 3.912, 11.605], [1.323, 1.408, 14.763], [7.755, 9.486, 5.605], [6.931, 1.698, 5.381], [5.062, 4.8, 11.614], [3.853, 9.636, 12.229], [6.109, 5.636, 8.013], [7.339, 0.576, 7.741], [10.425, 3.565, 10.338], [2.779, 5.827, 8.618], [5.842, 5.8, 6.426], [6.678, 1.872, 8.508], [9.803, 2.257, 8.185], [6.895, 0.259, 6.182], [4.564, 8.794, 9.592], [1.219, 2.952, 15.329], [0.884, 5.951, 12.491], [10.271, 7.116, 8.398], [10.006, 3.238, 6.867], [4.595, 0.401, 13.033], [5.346, 3.224, 11.285], [5.298, 10.439, 6.185], [5.94, 5.753, 10.691], [6.847, 2.642, 11.393], [10.113, 4.796, 7.313], [2.876, 5.554, 7.019], [8.895, 7.682, 9.056], [7.107, 1.768, 10.057], [7.907, 3.862, 11.293], [4.705, 9.76, 10.862], [9.261, 7.014, 13.885], [9.731, 2.882, 12.795], [8.03, 8.326, 7.851], [3.568, 5.177, 11.106], [1.516, 6.285, 6.434], [7.301, 9.798, 12.103], [0.923, 0.33, 11.906], [4.183, 9.732, 8.35], [10.03, 10.062, 12.291], [0.881, 2.665, 6.218], [4.234, 6.1, 6.295], [9.057, 8.802, 10.213], [2.261, 9.898, 11.909], [3.412, 7.766, 10.048], [2.814, 6.286, 10.181], [3.01, 3.944, 6.825], [10.464, 6.344, 6.974], [6.355, 4.455, 5.61], [4.367, 0.51, 7.388], [9.934, 5.376, 12.093], [0.612, 1.046, 10.469], [6.474, 6.426, 9.37], [2.219, 2.569, 7.137], [7.271, 3.165, 6.025], [0.379, 2.298, 9.447], [5.884, 7.932, 9.28], [9.401, 7.14, 5.968], [5.075, 1.674, 8.291], [3.896, 1.889, 19.935], [9.159, 10.14, 23.191], [1.832, 2.657, 18.109], [3.916, 7.279, 20.023], [5.659, 8.677, 21.798], [8.796, 1.896, 14.184], [2.159, 0.9, 21.611], [2.16, 3.425, 21.8], [7.41, 0.934, 23.567], [7.477, 6.537, 16.079], [0.28, 7.555, 19.877], [7.456, 9.847, 16.878], [7.408, 7.558, 22.088], [3.907, 6.184, 23.559], [5.649, 0.671, 15.135], [9.274, 9.731, 16.07], [2.16, 10.142, 23.193], [3.91, 8.992, 23.619], [9.157, 0.894, 21.608], [6.948, 8.71, 18.538], [9.791, 10.199, 18.152], [6.364, 4.738, 16.134], [2.69, 0.739, 15.216], [8.071, 0.058, 14.494], [5.725, 1.103, 19.526], [3.909, 0.934, 23.563], [2.159, 8.675, 21.8], [5.316, 10.103, 18.182], [5.66, 6.151, 21.606], [2.347, 6.018, 19.505], [3.909, 2.309, 22.092], [9.159, 3.42, 21.803], [5.659, 4.894, 23.188], [7.406, 3.744, 23.618], [3.908, 7.56, 22.089], [0.446, 3.756, 17.444], [7.408, 8.992, 23.614], [5.511, 5.984, 19.461], [2.108, 7.301, 17.923], [0.41, 3.741, 23.618], [4.069, 3.133, 14.712], [5.66, 10.143, 23.191], [9.161, 8.671, 21.8], [0.406, 6.182, 23.568], [9.105, 1.125, 19.498], [9.0, 5.113, 17.282], [9.162, 6.144, 21.607], [0.895, 8.965, 18.525], [2.153, 6.148, 21.609], [3.91, 3.744, 23.617], [0.419, 1.833, 20.057], [9.034, 6.134, 19.16], [0.409, 7.555, 22.093], [0.481, 5.07, 19.009], [7.567, 3.546, 17.468], [4.133, 8.27, 13.026], [0.41, 8.991, 23.619], [7.408, 6.185, 23.559], [5.908, 7.086, 17.849], [2.159, 4.892, 23.191], [7.408, 2.307, 22.093], [3.881, 4.903, 19.058], [2.103, 10.319, 18.977], [0.41, 2.306, 22.092], [5.659, 3.426, 21.797], [7.44, 10.266, 19.708], [7.404, 7.336, 20.01], [10.373, 0.812, 15.251], [5.662, 0.9, 21.611], [9.159, 4.892, 23.191], [0.407, 0.932, 23.563], [7.406, 2.262, 19.952], [3.841, 5.689, 14.96], [8.466, 5.751, 14.464], [5.231, 4.551, 14.779], [6.071, 0.423, 16.777], [7.067, 1.865, 12.843], [8.165, 2.878, 15.642], [8.56, 7.588, 17.755], [3.096, 8.103, 15.482], [7.265, 4.895, 19.092], [0.586, 8.708, 16.462], [6.541, 0.177, 13.445], [6.061, 7.42, 15.075], [1.734, 7.286, 16.116], [2.435, 4.396, 14.828], [4.153, 1.339, 14.518], [9.322, 2.571, 18.006], [6.223, 1.966, 17.636], [2.148, 1.503, 19.487], [1.28, 1.368, 13.128], [4.419, 7.414, 14.529], [0.451, 6.94, 13.769]]}, "structure_after_r2SCAN": {"cell_angstrom": [10.5, 10.5, 29.0], "elements": "O Si O O O O O O O O O O O Si Si Si O O Si Si O O O O Si Si O Si Si O Si O Si O O O O Si O Si Si O O O Si O O O O O Si O O O O O O O Si O Si O Si O O Si Si Si Si O O O O Hf O O O Hf O O O Hf O O Hf O O Hf Hf O O Hf O O O O Hf O O O O Hf Hf O Hf O Hf Hf O Hf O O O Hf O O Hf O O Hf O O O Hf Hf O Hf O O O O Hf Hf O O Hf O O O O O Hf O O O O Al Al O O O O O O Al O Ti Ti Al O O Al O Al O", "tags": "100110001110111100110010000011100110110001111101011010011110000111001100121121222111221122211111122121222221211212221121221121112212211221112221111111111111111111111", "positions_angstrom": [[8.726, 8.138, 15.043], [8.002, 7.991, 6.267], [7.133, 3.147, 7.638], [8.054, 6.43, 9.598], [1.403, 6.641, 11.038], [8.863, 3.274, 5.73], [6.727, 7.056, 5.88], [1.797, 2.548, 8.717], [1.224, 5.493, 16.019], [5.423, 5.002, 13.092], [1.633, 4.972, 13.147], [3.029, 1.208, 6.803], [8.518, 7.801, 12.448], [8.604, 9.235, 11.702], [9.411, 4.008, 11.53], [1.14, 1.532, 14.7], [7.755, 9.486, 5.605], [6.931, 1.698, 5.381], [4.973, 4.848, 11.572], [3.738, 9.717, 12.161], [6.109, 5.636, 8.013], [7.339, 0.576, 7.741], [10.418, 3.597, 10.334], [2.779, 5.827, 8.618], [5.842, 5.8, 6.426], [6.678, 1.872, 8.508], [9.803, 2.257, 8.185], [6.895, 0.259, 6.182], [4.56, 8.809, 9.59], [1.02, 3.091, 15.222], [0.725, 6.092, 12.388], [10.271, 7.116, 8.398], [10.006, 3.238, 6.867], [4.436, 0.512, 12.941], [5.269, 3.296, 11.158], [5.298, 10.439, 6.185], [5.851, 5.818, 10.669], [6.773, 2.736, 11.315], [10.113, 4.796, 7.313], [2.876, 5.554, 7.019], [8.895, 7.682, 9.056], [7.082, 1.778, 10.055], [7.845, 3.934, 11.16], [4.656, 9.802, 10.838], [9.066, 7.138, 13.784], [9.605, 3.07, 12.807], [8.03, 8.326, 7.851], [3.466, 5.228, 11.119], [1.516, 6.285, 6.434], [7.213, 9.969, 12.002], [0.802, 0.358, 11.87], [4.183, 9.732, 8.35], [9.937, 10.06, 12.266], [0.881, 2.665, 6.218], [4.234, 6.1, 6.295], [9.026, 8.846, 10.17], [2.154, 9.96, 11.829], [3.4, 7.788, 10.026], [2.757, 6.333, 10.162], [3.01, 3.944, 6.825], [10.464, 6.344, 6.974], [6.355, 4.455, 5.61], [4.367, 0.51, 7.388], [9.798, 5.515, 11.929], [0.498, 1.059, 10.435], [6.457, 6.455, 9.362], [2.219, 2.569, 7.137], [7.271, 3.165, 6.025], [0.365, 2.329, 9.439], [5.889, 7.97, 9.273], [9.401, 7.14, 5.968], [5.075, 1.674, 8.291], [3.614, 2.125, 19.804], [8.87, 10.397, 23.054], [1.557, 2.915, 18.023], [3.634, 7.512, 19.886], [5.37, 8.934, 21.661], [8.624, 2.091, 14.171], [1.87, 1.157, 21.474], [1.871, 3.682, 21.662], [7.121, 1.191, 23.43], [7.312, 6.649, 15.982], [-0.001, 7.803, 19.749], [7.221, 10.064, 16.755], [7.119, 7.815, 21.951], [3.618, 6.441, 23.422], [5.494, 0.87, 15.003], [9.042, 9.874, 15.964], [1.87, 10.399, 23.056], [3.621, 9.249, 23.482], [8.868, 1.151, 21.471], [6.685, 8.927, 18.392], [9.541, 10.372, 18.048], [6.149, 4.872, 16.087], [2.516, 0.877, 15.159], [7.923, 0.22, 14.393], [5.433, 1.312, 19.384], [3.62, 1.191, 23.426], [1.87, 8.932, 21.663], [5.051, 10.304, 18.04], [5.371, 6.408, 21.469], [2.09, 6.219, 19.394], [3.62, 2.566, 21.955], [8.87, 3.677, 21.666], [5.37, 5.15, 23.051], [7.117, 4.001, 23.481], [3.619, 7.818, 21.952], [0.165, 3.974, 17.331], [7.119, 9.249, 23.477], [5.241, 6.217, 19.343], [1.86, 7.492, 17.813], [0.121, 3.998, 23.481], [3.852, 3.255, 14.632], [5.371, 10.4, 23.054], [8.872, 8.928, 21.663], [0.117, 6.439, 23.431], [8.838, 1.308, 19.373], [8.731, 5.304, 17.211], [8.874, 6.401, 21.47], [0.671, 9.179, 18.391], [1.864, 6.406, 21.472], [3.621, 4.0, 23.48], [0.14, 2.038, 19.934], [8.781, 6.377, 19.067], [0.12, 7.812, 21.956], [0.217, 5.304, 18.888], [7.299, 3.715, 17.476], [3.986, 8.356, 12.966], [0.121, 9.248, 23.482], [7.12, 6.442, 23.422], [5.631, 7.311, 17.741], [1.87, 5.15, 23.054], [7.119, 2.564, 21.956], [3.623, 5.11, 18.973], [1.855, 10.556, 18.827], [0.12, 2.563, 21.955], [5.37, 3.683, 21.66], [7.143, 10.49, 19.584], [7.135, 7.587, 19.883], [10.194, 0.962, 15.215], [5.373, 1.157, 21.474], [8.87, 5.149, 23.054], [0.118, 1.189, 23.426], [7.125, 2.496, 19.778], [3.668, 5.802, 14.867], [8.324, 5.852, 14.383], [5.037, 4.644, 14.728], [5.834, 0.626, 16.656], [6.942, 2.022, 12.79], [7.974, 3.031, 15.642], [8.306, 7.794, 17.622], [2.892, 8.236, 15.372], [7.006, 5.141, 19.019], [0.375, 8.891, 16.337], [6.414, 0.336, 13.336], [5.879, 7.515, 14.994], [1.51, 7.458, 16.014], [2.232, 4.528, 14.755], [3.963, 1.468, 14.408], [9.077, 2.774, 17.939], [5.922, 2.17, 17.504], [1.87, 1.724, 19.375], [1.113, 1.43, 13.068], [4.237, 7.521, 14.471], [0.251, 7.101, 13.629]]}, "run_times": ["melt and quench of 2 cells with the learned potential PET-MAD, 64 runs (165 atoms): 2,324 to 6,083 s each on 4 vCPUs (AMD EPYC, Intel Xeon).", "r²SCAN relaxation, 128 runs (165 atoms): 109 to 715 s each on 16 vCPUs (AMD EPYC, Intel Xeon).", "HSE06 single point, 4 runs (165 atoms): 461 to 932 s each on 16 vCPUs (AMD EPYC, Intel Xeon)."]}